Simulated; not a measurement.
{"formula": "Sr2FeO3", "space_group": "Immm", "property": "electronic permittivity and Born charges", "method": {"name": "HSE06 perturbation theory, with the ions held, on the structure from r²SCAN+U (U = 2.5 eV on Fe), in its magnetic order and averaged over that order's domains", "program": "dft", "known_error": "In our tests of HSE06 on 15 magnetic insulators, beside four in which it gave no value or didn't finish, the electronic permittivity was typically 6% from the measured one, and no crystal's mean error was much over 10%, except in two compounds of Eu, whose values were 20 and 51% too high."}, "notes": ["The indices and the reflectance, at normal incidence, hold well below the gap and above the vibrations, and the polarisability is by Clausius and Mossotti's relation. A single permittivity is a mean over directions, and the single index and the reflectance follow from the mean electronic permittivity. The principal indices are listed lowest first, and the birefringence is their spread.", "Tensors have x along a and y in the plane of a and b, and a Born tensor is that of the atom at its site's listed position, with a row for each direction of the field. An element's sites are numbered in the structure's order.", "The structure's stability wasn't tested in HSE06.", "The remaining notes are on the crystal's structure and ground state.", "In our tests on oxides, the gap in r²SCAN with a U missed measured ones by 0.5 eV on average, and was about as often too wide as too narrow.", "r²SCAN+U can choose the wrong magnetic order, or give one to a crystal that really has none."], "caution": "The crystal's structure or ground state is in some doubt; see the notes after the results.", "values": {"electronic_permittivity": 4.16, "refractive_index": 2.04, "principal_refractive_indices": [1.969, 1.995, 2.149], "birefringence": 0.18, "reflectance_below_the_gap": 0.117, "electronic_polarisability_Å3_per_formula_unit": 11.0, "electronic_permittivity_tensor": [[4.62, 0, 0], [0, 3.98, 0], [0, 0, 3.88]], "born_charges_e": [{"site": "Sr", "mean": 2.45, "tensor": [[2.57, 0, 0], [0, 2.32, 0], [0, 0, 2.47]]}, {"site": "Fe", "mean": 1.92, "tensor": [[0.13, 0, 0], [0, 2.99, 0], [0, 0, 2.64]]}, {"site": "O1", "mean": -2.23, "tensor": [[-1.51, 0, 0], [0, -3.24, 0], [0, 0, -1.93]]}, {"site": "O2", "mean": -2.3, "tensor": [[-1.89, 0, 0], [0, -2.2, 0], [0, 0, -2.82]]}]}, "structure": {"cell": {"a": 3.532, "b": 3.942, "c": 12.936}, "sites": [["Sr", "4i", 0, 0, 0.3504], ["Fe", "2a", 0, 0, 0], ["O", "2d", 0.5, 0, 0.5], ["O", "4i", 0, 0, 0.1571]], "relaxed_in": "r²SCAN+U (U = 2.5 eV on Fe)", "starting_structure": "a calculated one from the Materials Project"}, "ground_state": {"method": "r²SCAN+U", "program": "dft", "energy_above_hull_meV_per_atom": 6, "magnetic_order": "antiferromagnetic"}, "notes_on_the_results": {"notes": ["The remaining notes are on the crystal's structure and ground state.", "The lowest calculated mixture of competing phases rests on the fitted energy of Fe, with which that metal's compounds are usually off by 0.1 eV for each of its atoms, and seldom by over 0.3. Alloys and other metal-rich compounds of Fe are left out in r²SCAN+U, and one of them might lower the mixture."]}, "run_times": {"this_property": ["HSE06 single point (12 atoms, 36 k-points, spin-polarised): 89 s on 16 vCPUs (AMD EPYC).", "HSE06 DFPT permittivity and Born charges with their ground state (12 atoms, 36 k-points, 48-point k-mesh for the field's response in a reduced basis, 18-point k-mesh for the exact exchange in that response, spin-polarised): 47 min on 32 vCPUs (Intel Xeon).", "Together these used 26 vCPU-hours."]}}